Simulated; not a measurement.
{"formula": "SrAu3Ge", "space_group": "P4/nmm", "property": "shifts of the vibrations at Γ with pressure", "method": {"name": "harmonic modes at Γ, from force constants by perturbation theory in r²SCAN, in cells with 2% less and more volume, with the shape and atoms relaxed", "program": "The DFT code, with our own scripts for the modes and their slopes", "known_error": "In our only test on a metal, Sb, the slope was nearly twice the measured one, while in 14 insulators without moments, half of 62 measured slopes, all under 10 cm⁻¹ per GPa, were met within 0.4."}, "notes": ["A Grüneisen parameter is −d ln ν/d ln V, and a slope is that times the frequency over the bulk modulus, both at zero pressure and 0 K.", "Under 50 cm⁻¹ neither a Grüneisen parameter nor a slope counts as a value, since a small error in the forces can change them much.", "In our tests, two codes' Grüneisen parameters differed by up to 0.15 for lines above 170 cm⁻¹, and mostly by up to 0.4 for those from 90 to 150, and none under 90 was compared. For a line near 90 cm⁻¹ that pressure softens fast, they were −5.9 and −4.4.", "In our tests on 20 non-magnetic metals in r²SCAN, 1.5 times the k-points along each axis changed the highest line's Grüneisen parameter by 3% or less in 18, and by 10 and 14% in the other two.", "The k-points can move a metal's low modes far: in our tests a denser mesh raised one by half in one metal, and made a large imaginary one real in another.", "The values leave out spin–orbit coupling."], "caution": "Some of these results are doubtful; see the notes after them.", "values": {"highest_mode_slope_cm-1_per_GPa": 5.8, "highest_mode_gruneisen_parameter": 2.0, "least_gruneisen_parameter_of_modes_from_50_cm-1": 0.7, "modes": [{"frequency_cm-1": 20, "symmetry": "Eu", "allowed_in": "infrared", "gruneisen_parameter": null, "slope_cm-1_per_GPa": null, "kinetic_energy_and_motion": "Au 94%"}, {"frequency_cm-1": 40, "symmetry": "B2u", "allowed_in": "neither Raman nor infrared", "gruneisen_parameter": null, "slope_cm-1_per_GPa": null, "kinetic_energy_and_motion": "Au 100%"}, {"frequency_cm-1": 44, "symmetry": "A1u", "allowed_in": "neither Raman nor infrared", "gruneisen_parameter": null, "slope_cm-1_per_GPa": null, "kinetic_energy_and_motion": "Au 100%"}, {"frequency_cm-1": 55, "symmetry": "Eu", "allowed_in": "infrared", "gruneisen_parameter": 0.7, "slope_cm-1_per_GPa": 0.5, "kinetic_energy_and_motion": "Au 89%"}, {"frequency_cm-1": 58, "symmetry": "Eg", "allowed_in": "Raman", "gruneisen_parameter": 2.3, "slope_cm-1_per_GPa": 1.7, "kinetic_energy_and_motion": "Au 89%"}, {"frequency_cm-1": 62, "symmetry": "B1u", "allowed_in": "neither Raman nor infrared", "gruneisen_parameter": 2.8, "slope_cm-1_per_GPa": 2.2, "kinetic_energy_and_motion": "Au 100%"}, {"frequency_cm-1": 82, "symmetry": "A2u", "allowed_in": "infrared", "gruneisen_parameter": 2.7, "slope_cm-1_per_GPa": 2.8, "kinetic_energy_and_motion": "Sr 86%"}, {"frequency_cm-1": 84, "symmetry": "B1g", "allowed_in": "Raman", "gruneisen_parameter": 2.3, "slope_cm-1_per_GPa": 2.4, "kinetic_energy_and_motion": "Sr 100%"}, {"frequency_cm-1": 87, "symmetry": "A1g", "allowed_in": "Raman", "gruneisen_parameter": 2.8, "slope_cm-1_per_GPa": 3.1, "kinetic_energy_and_motion": "Au 84%, Ge 16%"}, {"frequency_cm-1": 89, "symmetry": "Eu", "allowed_in": "infrared", "gruneisen_parameter": 3.1, "slope_cm-1_per_GPa": 3.6, "kinetic_energy_and_motion": "Au 61%, Sr 33%"}, {"frequency_cm-1": 97, "symmetry": "B1u", "allowed_in": "neither Raman nor infrared", "gruneisen_parameter": 2.0, "slope_cm-1_per_GPa": 2.5, "kinetic_energy_and_motion": "Au 100%"}, {"frequency_cm-1": 105, "symmetry": "Eu", "allowed_in": "infrared", "gruneisen_parameter": 2.9, "slope_cm-1_per_GPa": 3.9, "kinetic_energy_and_motion": "Sr 52%, Au 45%"}, {"frequency_cm-1": 106, "symmetry": "A2u", "allowed_in": "infrared", "gruneisen_parameter": 2.4, "slope_cm-1_per_GPa": 3.3, "kinetic_energy_and_motion": "Au 87%"}, {"frequency_cm-1": 107, "symmetry": "Eg", "allowed_in": "Raman", "gruneisen_parameter": 2.6, "slope_cm-1_per_GPa": 3.5, "kinetic_energy_and_motion": "Sr 82%"}, {"frequency_cm-1": 111, "symmetry": "A2u", "allowed_in": "infrared", "gruneisen_parameter": 2.6, "slope_cm-1_per_GPa": 3.7, "kinetic_energy_and_motion": "Au 91%"}, {"frequency_cm-1": 168, "symmetry": "Eg", "allowed_in": "Raman", "gruneisen_parameter": 1.4, "slope_cm-1_per_GPa": 3.1, "kinetic_energy_and_motion": "Ge 93%; stretches Au–Ge"}, {"frequency_cm-1": 189, "symmetry": "Eu", "allowed_in": "infrared", "gruneisen_parameter": 1.5, "slope_cm-1_per_GPa": 3.6, "kinetic_energy_and_motion": "Ge 66%, Au 32%; stretches Au–Ge"}, {"frequency_cm-1": 223, "symmetry": "A1g", "allowed_in": "Raman", "gruneisen_parameter": 1.96, "slope_cm-1_per_GPa": 5.6, "kinetic_energy_and_motion": "Ge 84%, Au 16%; stretches Au–Ge"}, {"frequency_cm-1": 228, "symmetry": "A2u", "allowed_in": "infrared", "gruneisen_parameter": 2.0, "slope_cm-1_per_GPa": 5.8, "kinetic_energy_and_motion": "Ge 70%, Au 30%; stretches Au–Ge"}], "bulk_modulus_GPa": 78, "percent_change_of_axes_for_1_percent_of_volume": {"a": 0.49, "c": 0.02}}, "structure": {"origin_choice": 2, "cell": {"a": 6.306, "c": 5.568}, "sites": [["Sr", "2a", 0.75, 0.25, 0], ["Au", "2c", 0.25, 0.25, 0.1756], ["Au", "4e", 0, 0, 0.5], ["Ge", "2c", 0.25, 0.25, 0.7309]], "relaxed_in": "r²SCAN", "starting_structure": "a measured one from the Crystallography Open Database"}, "ground_state": {"method": "r²SCAN", "program": "dft", "energy_above_hull_meV_per_atom": 0, "magnetic_order": "none"}, "notes_on_the_results": {"notes": ["If it's really a metal, free electrons largely hide the infrared lines.", "A separate calculation of its harmonic spectrum, by frozen waves, found no imaginary mode at its own wavevectors."]}, "run_times": {"this_property": ["r²SCAN relaxation in a fixed cell, 5 runs (10 atoms, 384 k-points): from 9 s (1 step) to 14 s (3 steps) on 16 vCPUs (AMD EPYC), summing to 60 s.", "r²SCAN DFPT Γ-point phonons with their ground state, 3 runs (10 atoms, 384 k-points): 14 to 16 min each on 16 vCPUs (AMD EPYC), summing to 45 min.", "Together these used 12 vCPU-hours."]}}